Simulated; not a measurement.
{"formula": "Sc2Se5O13", "space_group": "P-1", "property": "relaxed structure and formation energy", "method": {"name": "r²SCAN+rVV10", "program": "dft", "known_error": "On layered crystals in our tests, it missed measured formation enthalpies by 0.08 eV per atom and volumes by 1.9% on average. Its competing phases and elements may have used any of our builds. Put on one zero, their energies agreed within 0.13 meV per atom in nine of ten, but about one magnetic run in fifty ended in another state."}, "notes": ["A learned potential took the relaxation's first steps, and DFT finished it. No distortion of lower symmetry was looked for, except any that an order of spins or orbitals brings, so the crystal may be unstable against one.", "The hull is built from a list of measured and predicted phases of these elements, in the same method. Most of those were relaxed by a learned potential and then loosely by DFT, which in a few left the potential's cell as it was.", "In our tests the cohesive energies of 22 transition metals missed by 0.4 eV per atom on average, and a compound carries its elements' errors in proportion.", "A label such as Sc1 counts that element's sites, in the structure's order.", "Our list of phases has no other structure of this formula, so none was compared.", "The gap in r²SCAN+rVV10 is typically 20 to 30% too narrow, by our tests."], "structure": {"cell": {"a": 6.5, "b": 8.195, "c": 10.257, "alpha": 89.05, "beta": 87.12, "gamma": 75.34}, "sites": [["Sc", "2i", 0.0046, 0.2555, 0.2574], ["Sc", "2i", 0.4467, 0.4703, 0.3129], ["Se", "2i", 0.1117, 0.3566, 0.6325], ["Se", "2i", 0.1686, 0.8081, 0.1475], ["Se", "2i", 0.2818, 0.3777, 0.0024], ["Se", "2i", 0.2897, 0.8692, 0.4961], ["Se", "2i", 0.4441, 0.9001, 0.7959], ["O", "2i", 0.0531, 0.3461, 0.0738], ["O", "2i", 0.0591, 0.8232, 0.5534], ["O", "2i", 0.069, 0.2571, 0.7851], ["O", "2i", 0.0856, 0.0125, 0.1822], ["O", "2i", 0.1246, 0.4982, 0.3779], ["O", "2i", 0.2352, 0.4937, 0.6973], ["O", "2i", 0.3092, 0.7476, 0.7881], ["O", "2i", 0.3307, 0.2195, 0.2795], ["O", "2i", 0.3412, 0.7377, 0.2653], ["O", "2i", 0.3452, 0.9883, 0.623], ["O", "2i", 0.3553, 0.4949, 0.1178], ["O", "2i", 0.4585, 0.1811, 0.0249], ["O", "2i", 0.4616, 0.6722, 0.5125]], "relaxed_in": "r²SCAN+rVV10", "before_relaxation": {"source": "a guess, made by putting other elements into another crystal's structure, and relaxing or resizing it with learned potentials", "space_group": "P-1", "cell": {"a": 6.549, "b": 8.295, "c": 10.633, "alpha": 88.12, "beta": 87.29, "gamma": 75.36}, "sites": [["Sc", "2i", 0.0057, 0.2574, 0.2619], ["Sc", "2i", 0.4434, 0.4597, 0.3069], ["Se", "2i", 0.1153, 0.3633, 0.6385], ["Se", "2i", 0.1677, 0.8102, 0.1618], ["Se", "2i", 0.2822, 0.3722, 0.0112], ["Se", "2i", 0.2916, 0.8668, 0.5018], ["Se", "2i", 0.4408, 0.9007, 0.7904], ["O", "2i", 0.0555, 0.3408, 0.0806], ["O", "2i", 0.0637, 0.8186, 0.5555], ["O", "2i", 0.0729, 0.2576, 0.7841], ["O", "2i", 0.0925, 0.0082, 0.2038], ["O", "2i", 0.1151, 0.4866, 0.3689], ["O", "2i", 0.2451, 0.4925, 0.7011], ["O", "2i", 0.3061, 0.7503, 0.7854], ["O", "2i", 0.335, 0.218, 0.2798], ["O", "2i", 0.3349, 0.7259, 0.2753], ["O", "2i", 0.3387, 0.9897, 0.6233], ["O", "2i", 0.3549, 0.4915, 0.1196], ["O", "2i", 0.4596, 0.1796, 0.0356], ["O", "2i", 0.4673, 0.677, 0.5232]]}}, "values": {"formation_energy_eV_per_atom": -1.622, "energy_above_hull_meV_per_atom": 0, "cohesive_energy_eV_per_atom": 4.57, "band_gap_eV": 3.55, "gap_is_direct": false, "least_direct_gap_eV": 3.56, "density_g_per_cm3": 4.36, "volume_Å3_per_atom": 13.2, "magnetic_order": "none", "dimensions_of_bonding": 2, "is_polar": false, "nearest_neighbours_Å": {"Se–O": 1.66, "Sc–O": 2.05}, "neighbours": {"Sc1": "7 O (6 at 2.05 to 2.28 and 1 at 2.66 Å) [distorted ScO₇ pentagonal bipyramid]", "Sc2": "8 O at 2.11 to 2.67 Å", "Se1, Se2, Se3 and Se4": "3 O at 1.66 to 1.86 Å", "Se5": "4 O (2 at 1.70, 1 at 1.98 and 1 at 2.02 Å, the nearest two 94° apart)", "O1, O2, O4, O9 and O11": "1 Se at 1.66 to 1.71 Å and 1 Sc at 2.05 to 2.18 Å (Se–O–Sc 122 to 170°)", "O3": "2 Se at 1.79 and 1.86 Å (130° apart)", "O5, O8 and O13": "1 Se at 1.70 to 1.73 Å and 2 Sc (1 at 2.09 to 2.15 and 1 at 2.40 to 2.67 Å)", "O6 and O7": "1 Se at 1.70 Å and 2 Sc at 2.12 to 2.29 Å", "O10 and O12": "2 Se (1 at 1.75 and 1 at 1.98 to 2.02 Å) (121 to 126° apart)"}, "shortest_distances_of_other_pairs_Å": {"Sc–Sc": 3.63}, "lowest_mixture_of_other_formulas": [{"formula": "Sc2(SeO3)3", "space_group": "P6_3/m", "share_of_atoms": 0.7, "formation_energy_eV_per_atom": -1.974, "structure_is_from": "the Materials Project"}, {"formula": "SeO2", "space_group": "P4_2/mbc", "share_of_atoms": 0.3, "formation_energy_eV_per_atom": -0.753, "structure_is_from": "the Materials Project"}], "energy_above_that_mixture_meV_per_atom": -15}, "notes_on_the_results": {"notes": ["Through its 7 O, Sc1 shares edges with 2 Sc and 1 Se, and corners with 5 Se. Through its 8 O, Sc2 shares edges with 3 Sc and 1 Se, and corners with 6 Se. Through its 3 to 4 O, each Se shares an edge with 0 to 1 Sc, and corners with 2 to 3 Sc and 1 to 2 Se (Se–O–Se 121 to 130°).", "The strongest bonds, judged by their lengths, form layers, and the shortest contact between those is Se–O at 2.84 Å.", "The formation energy is relative to hcp Sc (ferromagnetic in r²SCAN+rVV10, unlike the real metal; the moments lower that metal by about 40 meV per Sc atom), trigonal Se and O₂ molecules.", "The relaxed crystal is itself among the listed phases, one built by analogy with a form of Sc₂Te₅O₁₃.", "No moments survive from a start with parallel spins.", "The band gap is indirect, from the zone-boundary point k = (0.5, 0, 0) to a point near k = (0.41, 0.19, 0.02). At their nearest, the two edges' k-points lie 0.19 Å⁻¹ apart. The least direct gap lies at the zone-boundary point k = (0.5, 0, 0). Here k is in the reciprocal axes of the conventional cell."]}, "run_times": {"relaxation_and_ground_state": ["The learned potential PET-MAD, first guess at the structure, which DFT may not use (40 atoms): 28 s on 4 vCPUs (AMD EPYC).", "r²SCAN+rVV10 single point (40 atoms, 18 k-points, spin-polarised): 17 s on 16 vCPUs (AMD EPYC).", "r²SCAN+rVV10 relaxation, 2 runs (40 atoms): 29 s (80 k-points, 2 steps) and 63 s (18 k-points, 12 steps) on 16 vCPUs.", "r²SCAN+rVV10 single point with band energies, 3 runs (40 atoms, 18 k-points): from 14 s (bands at 15 k-points) to 39 s (bands at 111 k-points) on 16 vCPUs (AMD EPYC), summing to 74 s.", "Together these used 51 vCPU-minutes."]}}